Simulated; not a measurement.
{"formula": "CoTe2", "space_group": "P-3m1", "property": "core-level shift in X-ray photoemission", "of": {"line": "Te 3d", "reference": "NiTe₂, in space group 164"}, "method": {"name": "r²SCAN without spin–orbit coupling, with a core electron lifted to the Fermi level on one atom in a supercell of 54 atoms, and the valence electrons relaxed (ΔSCF). Our own script subtracts the reference crystal's result", "program": "VASP 6.6.1", "known_error": "In our tests on 43 lines of metals it missed the measured shifts by 0.3 eV on average, and Pd's and Pt's in intermetallics were about 0.6 too high."}, "notes": ["A positive shift is a higher binding energy than the reference's. The initial-state part is from the level's depth in the ground state, and the screening part is positive where the hole is screened less well than in the reference. Satellites, vibrations and surfaces are left out.", "The level's depth is from the crystal's own cell, and the screening part from two runs of the supercell with the same settings, with the hole and without. There the hole's atom is a species of its own, and the others may have softer PAW files.", "The reference was calculated at its measured structure.", "The remaining notes are on the crystal's structure and ground state.", "A real form can lie above another if it is made at high pressure or temperature. DFT can also misrank two forms, as r²SCAN puts rutile above anatase, and hcp Co above bcc."], "structure": {"cell": {"a": 3.748, "c": 5.542}, "sites": [["Co", "1a", 0, 0, 0], ["Te", "2d", "1/3", "2/3", 0.2382]], "relaxed_in": "r²SCAN+rVV10", "starting_structure": "a calculated one from the Materials Project"}, "values": {"binding_energy_from_the_fermi_level_eV": 572.38, "binding_energy_shift_eV": -0.24, "initial_state_part_eV": -0.35, "screening_part_eV": 0.11, "counted_from": "the Fermi level", "reference_counted_from": "the Fermi level"}, "ground_state": {"method": "r²SCAN+rVV10", "program": "our DFT code", "energy_above_hull_meV_per_atom": 21, "magnetic_order": "none"}, "notes_on_the_results": {"notes": ["The remaining notes are on the crystal's structure and ground state.", "The crystal lies 21 meV per atom above another structure of this formula, a measured one (COD 1011357) in space group Pnnm."]}, "run_times": {"this_property": ["VASP, r²SCAN ground state with its core levels, 2 runs (3 atoms): 87 s (3,757 k-points) and 93 s (3,600 k-points) on 16 vCPUs (AMD EPYC).", "VASP, r²SCAN ΔSCF core-level binding energy from a ground state and a core-hole run, 2 runs (54 atoms, 25 k-points): 10 to 27 min each on 16 vCPUs.", "Together these used 11 vCPU-hours.", "Its runs, timed or not, include those on its reference."]}}